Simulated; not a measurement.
{"formula": "Ba4CaZr5O15", "space_group": "I-42m", "property": "refractive index and optical absorption", "method": {"name": "r²SCAN by independent particles, moved to HSE06's gap, without excitons, local fields, phonons or spin–orbit coupling", "program": "dft", "known_error": "In our tests on 54 crystals with direct gaps over 1.2 eV, it missed the refractive index measured below the gap by 3% on average, while Abbe numbers were about a quarter too high, and absorption near the edge was often only half the measured."}, "notes": ["The remaining notes are on the crystal's structure and ground state.", "The gap in r²SCAN is typically 20 to 30% too narrow, by our tests."], "caution": "The crystal's structure or ground state is in some doubt; see the notes after the results.", "values": {"refractive_index_at_long_wavelengths": 2.03, "electronic_permittivity": 4.13, "refractive_index_at_589_nm": 2.07, "refractive_index_at_589_nm_by_polarisation": {"across c": 2.07, "along c": 2.08}, "birefringence_at_long_wavelengths": 0.013, "birefringence_at_589_nm": 0.015, "abbe_number": 36, "onset_of_direct_absorption_at_1_per_μm_eV": 5.12, "onset_above_band_gap_eV": 0.26, "onset_of_direct_absorption_at_10_per_μm_eV": 5.57, "direct_absorption_at_589_nm_per_μm": 0, "efficiency_of_an_ideal_solar_cell_0.5_μm_thick_by_direct_absorption_percent": 0.0}, "structure": {"cell": {"a": 5.881, "c": 42.026}, "sites": [["Ba", "2a", 0, 0, 0], ["Ba", "2b", 0, 0, 0.5], ["Ba", "4e", 0, 0, 0.0999], ["Ba", "4e", 0, 0, 0.2011], ["Ba", "4e", 0, 0, 0.3988], ["Ca", "4e", 0, 0, 0.3002], ["Zr", "4d", 0, 0.5, 0.25], ["Zr", "8h", 0, 0.5, 0.0504], ["Zr", "8h", 0, 0.5, 0.1514], ["O", "4c", 0, 0.5, 0], ["O", "8h", 0, 0.5, 0.1009], ["O", "8h", 0, 0.5, 0.2007], ["O", "8i", 0.1954, 0.1954, 0.2541], ["O", "8i", 0.2051, 0.2051, 0.654], ["O", "8i", 0.2117, 0.2117, 0.85], ["O", "8i", 0.2298, 0.2298, 0.0504], ["O", "8i", 0.2299, 0.2299, 0.4497]], "relaxed_in": "r²SCAN", "starting_structure": "a calculated one from the Materials Project"}, "ground_state": {"method": "r²SCAN", "program": "dft", "energy_above_hull_meV_per_atom": 29, "magnetic_order": "none"}, "notes_on_the_results": {"notes": ["Every transition is moved up by 0.97 eV, which makes the least direct gap 4.90 eV, as in HSE06. The band gap in HSE06 is 4.86 eV, and without phonons nothing is absorbed between the two. The calculated cell is nearly 5 copies of a smaller one, whose bands it folds together, so the least direct gap here may be an indirect gap of that smaller cell.", "The transition across r²SCAN's least direct gap, at Γ in this cell's folded zone, is weak: its Kane energy 2|p|²/m is 0.01 eV, as a mean over polarisations (0.01 across c and 0.03 along c). Several states lie at each end, and the Kane energy is summed over those at one end. The first transition at that point whose mean Kane energy is 1 eV or more lies 0.24 eV higher.", "The polarisations' onsets lie close together: their spread, from where one reaches 1 per μm to where all do, is 0.02 eV.", "Up to 12 eV, the mean ε₂, smoothed by 0.1 eV, has peaks of 6.7 at 7.7 eV, 6.2 at 9.7 eV and 6.1 at 11.1 eV.", "The onsets share the error of HSE06's gap. In our tests on crystals other than halides to which it gave 4 to 6 eV, HSE06 missed 14 measured band gaps by 0.4 eV on average, nearly always too narrow, and 28 edges of absorption by as much, either way.", "The remaining notes are on the crystal's structure and ground state.", "Learned potentials relaxed some other structures of this formula and put them higher, and DFT didn't calculate them, so one may still be lower."]}, "run_times": {"this_property": ["HSE06 single point with band energies (50 atoms, 25 k-points, bands at 4 k-points): 2.5 min on 32 vCPUs (Intel Xeon).", "r²SCAN single point with independent-particle optics (50 atoms, 25 k-points, 453 bands, k·p interpolation between the k-points): 5.0 min on 4 vCPUs (Intel Xeon).", "r²SCAN single point with independent-particle optics (50 atoms, 25 k-points, 1 k-point for the optics, 187 empty bands): 37 s on 16 vCPUs (AMD EPYC).", "Together these used 1.8 vCPU-hours."]}}